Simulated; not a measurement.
{"film": "amorphous La₂O₃", "guest": "Ir", "method": "Plane-wave PAW DFT in our DFT code, at Γ, in fixed periodic cells with one added atom of the guest. Many starts were proposed by a learned potential, and r²SCAN found every structure here, with a cutoff of 330 eV, coarse grids and a held total spin. Energies are single points at those structures, with a free spin and the program's search for lower electronic states, in r²SCAN, r²SCAN+rVV10 and PBEsol at 570 eV, and in HSE06 and DD-PBE0 at 510 eV. (The cutoffs are smooth, and the program's warnings quote their upper ends, 10% higher.) Another method may prefer another site, spin or path than r²SCAN's. DD-PBE0 is PBE0 with 1/ε∞ of exact exchange, here 0.24. A full shell with a wide gap was tested for a magnetic state only in r²SCAN. There is no spin–orbit coupling, and no thermal or zero-point term. A cell's highest filled and lowest empty Kohn–Sham levels are given where they lie at the guest, shifted for its images, which can put them outside the gap.", "cells": "The film is modelled by 6 periodic cells, with no surface, which were chosen from 9 for a low energy and a wide gap. First the learned potential PET-MAD-S 1.6 quenched them from the melt at a median rate of about 400 K/ps, with springs to keep hot anions from pairing. r²SCAN, in an earlier build of our DFT code, then aged each by keeping whichever of over 100 local disturbances lowered it, and r²SCAN+rVV10 relaxed it to zero stress. This record uses 2 of them. Cell 2 is left out, as its film partly crystallised during the searches.", "check_against_measurements": "We found no measured energy of solution or charge level to check these against. Ten ions' bonds in silica, two silicate glasses and As₂Se₃ were a mean of 3.7% from those in X-ray absorption, and mostly too long, which missed our mark of 3%. The measured ions have compensating charges nearby, which these lack, and six are in a glass of another composition.", "known_errors": "Cells scatter by a median 0.14 eV, and in 10 trials another seed's first search moved the stablest energy by a mean of 0.15 eV (each about 6% of a typical one), and at worst by 0.65 eV. In cells four times as large, 9 energies at charge +1 moved by a mean of 0.02 eV (about 1%), 16 at +2 by 0.10 eV (2%), and 10 at higher charges by 0.25 eV (5%), and at worst by 0.53 eV. About a tenth of charged sites have a potential that is centred away from the guest, and can be further off. VASP's r²SCAN, at the same structures, differed from 21 energies of solution by a mean of 0.04 eV (1.5%). A search twice as hard found a site over 0.1 eV lower for 16 of 81 charges, and ended that much higher for 3. Real films have rarer and deeper sites, and other defects, than a few small cells do, and their density may differ.", "film_alone": {"atoms_in_a_cell": {"La": 42, "O": 63}, "density_g_per_cm3": 6.2, "r²SCAN_permittivity_at_Γ_as_a_median_of_three_cells": {"static": 26.45, "optical": 4.24}, "gap_at_Γ_eV": {"r²SCAN": 3.77, "r²SCAN+rVV10": 3.68, "PBEsol": 3.3, "HSE06": 4.79, "DD-PBE0": 5.44}}, "definitions": "An energy of solution is that of moving one atom from its own crystal (fcc Ir, relaxed in each semilocal method on a dense mesh), or from the vacuum, to the lowest site found in a cell. Any electrons go to or from the middle of that method's gap. A real contact sets another Fermi level, and each eV higher adds the charge × 1 eV, so a negative energy needn't mean that the metal dissolves. A charge is the whole cell's, and needn't be the guest's oxidation state. Its images are corrected by Kumagai and Oba's scheme. Charges from −1 to +3 were tried. A learned potential relaxed over 100 starts in a cell, in its voids and its bonds, and at each charge r²SCAN relaxed the lowest few and some others. In cell 2 r²SCAN also started from low sites found there for Mg, Ge and Pt. In cell 3 r²SCAN also started from low sites found there for Mo, Pt and Rh. The guest replaces no atom, so a slow reaction with the film could end lower. A charge has values only if r²SCAN leaves no loose electron, hole or spin in the film in at least half of the cells, though the film's own bonds may take up or give a pair of electrons. A level under 0 or over the gap lies in a band. Two of the film's atoms count as bonded up to 0.33 Å over their covalent radii's sum, unless both are Si, Ge, B or P and they share two or more N, O or C neighbours. A bond is listed as broken or made only if their distance also changes by over 0.5 Å, and a metal's contacts with metals, Si or Ge aren't listed.", "stablest_charge_at_mid-gap": {"r²SCAN": "+1", "r²SCAN+rVV10": "+1", "PBEsol": "+1", "HSE06": "+2", "DD-PBE0": "+2"}, "its_mean_energy_of_solution_eV": {"from_its_crystal": {"r²SCAN": 1.98, "r²SCAN+rVV10": 1.85, "PBEsol": 2.29}, "from_the_free_atom": {"r²SCAN": -5.13, "r²SCAN+rVV10": -5.72, "PBEsol": -6.08, "HSE06": -4.75, "DD-PBE0": -4.79}}, "references'_moments_μB": {"the_free_atom": 3.0}, "mean_charge_levels_over_the_valence_edge_eV": {"r²SCAN": {"+3/+2": 1.31, "+2/+1": 1.76, "+1/−1": 2.17}, "r²SCAN+rVV10": {"+3/+2": 1.3, "+2/+1": 1.75, "+1/0": 2.18, "0/−1": 2.18}, "PBEsol": {"+3/+2": 1.1, "+2/+1": 1.6, "+1/−1": 1.76}, "HSE06": {"+3/+2": 1.94, "+2/+1": 2.47, "+1/0": 2.87, "0/−1": 2.87}, "DD-PBE0": {"+3/+2": 2.27, "+2/+1": 2.79, "+1/0": 3.21, "0/−1": 3.23}}, "methods_agree_on": {"the_stablest_charge": false, "the_sign_from_its_crystal": true, "the_sign_from_the_free_atom": true}, "by_charge": {"−1": {"mean_from_its_crystal_eV": {"r²SCAN": 2.53, "r²SCAN+rVV10": 2.54, "PBEsol": 2.52}, "mean_from_the_free_atom_eV": {"r²SCAN": -4.57, "r²SCAN+rVV10": -5.04, "PBEsol": -5.85, "HSE06": -3.72, "DD-PBE0": -3.72}, "r²SCAN_lowest_sites": {"cell 1": {"from_its_crystal_eV": 2.23, "charge_correction_in_that_eV": 0.05, "film's_bonds_changed": {"broken": {"La–O": 4}, "made": {"La–O": 3}}, "neighbours_Å": "O 2.03, O 2.07, La 2.94, La 2.99", "guest's_Bader_charge_e": -0.57, "cell's_moment_μB": 0, "highest_filled_level": {"over_the_film's_valence_edge_eV": 1.9, "share_on_the_guest": 0.64}, "atoms_within_3.6_Å_of_the_guest_xyz": "O 1.85 -0.84 -0.05; O -1.67 1.21 0.04; La -1.59 -2.27 0.97; La 0.34 -2.19 -2.01; La -1.64 1.27 2.33; La -2.90 0.12 -1.62; La 2.57 0.84 1.96; O -1.18 -0.64 -3.08; O 0.56 0.70 3.33; La -0.84 3.28 -0.82"}, "cell 3": {"from_its_crystal_eV": 2.84, "charge_correction_in_that_eV": 0.06, "film's_bonds_changed": {"broken": {"La–O": 2}, "made": {"La–O": 2}}, "neighbours_Å": "O 2.06, O 2.15, La 2.81, La 3.73", "guest's_Bader_charge_e": -0.53, "cell's_moment_μB": 0, "highest_filled_level": {"over_the_film's_valence_edge_eV": 1.72, "share_on_the_guest": 0.66}, "atoms_within_3.6_Å_of_the_guest_xyz": "O 0.70 -1.66 1.01; O -1.19 1.69 -0.60; La 2.35 0.49 -1.46; La 0.37 2.88 0.84; La -1.97 0.23 -2.38; La -0.44 -0.86 3.08; O -0.75 1.72 2.66; La -2.86 1.18 1.16; O -1.72 -2.14 -1.96; O -2.56 -1.00 2.02; O 2.46 2.46 -0.03"}}}, "0": {"mean_from_its_crystal_eV": {"r²SCAN": 2.26, "r²SCAN+rVV10": 2.19, "PBEsol": 2.53}, "mean_from_the_free_atom_eV": {"r²SCAN": -4.84, "r²SCAN+rVV10": -5.38, "PBEsol": -5.85, "HSE06": -4.2, "DD-PBE0": -4.22}, "r²SCAN_lowest_sites": {"cell 1": {"from_its_crystal_eV": 1.97, "film's_bonds_changed": "none", "neighbours_Å": "O 1.93, O 1.99, La 3.11, La 3.62", "guest's_Bader_charge_e": -0.2, "cell's_moment_μB": 1.0, "guest's_Hirshfeld_moment_μB": 0.73, "highest_filled_level": {"over_the_film's_valence_edge_eV": 1.86, "share_on_the_guest": 0.62}, "lowest_empty_level": {"over_the_film's_valence_edge_eV": 2.53, "share_on_the_guest": 0.63}, "atoms_within_3.6_Å_of_the_guest_xyz": "O 1.73 -0.84 0.18; O -1.79 0.86 0.07; La -1.75 -2.45 0.76; La -1.83 1.12 2.38; La 2.42 0.69 2.09; La -1.08 3.09 -0.81; La -3.06 0.00 -1.71; O 0.33 0.51 3.46; O -1.41 -1.21 -3.02"}, "cell 3": {"from_its_crystal_eV": 2.55, "film's_bonds_changed": {"broken": {"La–O": 3}, "made": {"La–O": 4}}, "neighbours_Å": "O 1.95, O 2.04, La 3.28", "guest's_Bader_charge_e": -0.13, "cell's_moment_μB": 1.0, "guest's_Hirshfeld_moment_μB": 0.78, "highest_filled_level": {"over_the_film's_valence_edge_eV": 1.93, "share_on_the_guest": 0.62}, "lowest_empty_level": {"over_the_film's_valence_edge_eV": 2.91, "share_on_the_guest": 0.66}, "atoms_within_3.6_Å_of_the_guest_xyz": "O -1.20 -1.51 0.30; O 0.98 1.77 -0.23; La 1.95 0.63 -2.10; O 1.81 0.34 2.54; La -1.61 -0.61 2.62; La 2.83 -1.36 0.96; La -0.87 3.17 0.48; O -1.95 1.80 2.09; O -2.55 2.19 -0.95"}}}, "+1": {"mean_from_its_crystal_eV": {"r²SCAN": 1.98, "r²SCAN+rVV10": 1.85, "PBEsol": 2.29}, "mean_from_the_free_atom_eV": {"r²SCAN": -5.13, "r²SCAN+rVV10": -5.72, "PBEsol": -6.08, "HSE06": -4.68, "DD-PBE0": -4.72}, "r²SCAN_lowest_sites": {"cell 1": {"from_its_crystal_eV": 1.75, "charge_correction_in_that_eV": 0.01, "film's_bonds_changed": {"broken": {"La–O": 23}, "made": {"La–O": 25}}, "neighbours_Å": "O 2.01, O 2.10, O 2.12, O 2.12, La 3.59", "guest's_Bader_charge_e": 0.43, "cell's_moment_μB": 0, "highest_filled_level": {"over_the_film's_valence_edge_eV": 1.48, "share_on_the_guest": 0.6}, "atoms_within_3.6_Å_of_the_guest_xyz": "O -1.22 -1.59 0.00; O 1.65 -1.29 -0.07; O -1.83 1.04 0.15; O 1.05 1.76 0.54; La -1.87 0.18 2.32; La -0.82 2.71 -1.02; La 2.21 0.11 2.05; La 0.10 -2.64 -1.70; O 0.30 -0.28 3.35; La -3.03 -0.51 -1.42; O 1.25 2.36 -2.27; La 0.13 0.49 -3.56"}, "cell 3": {"from_its_crystal_eV": 2.2, "charge_correction_in_that_eV": 0.01, "film's_bonds_changed": {"broken": {"La–O": 3}, "made": {"La–O": 4}}, "neighbours_Å": "O 1.87, O 1.90, La 3.40", "guest's_Bader_charge_e": 0.25, "cell's_moment_μB": 2.0, "guest's_Hirshfeld_moment_μB": 1.36, "highest_filled_level": {"over_the_film's_valence_edge_eV": 0.78, "share_on_the_guest": 0.53}, "lowest_empty_level": {"over_the_film's_valence_edge_eV": 2.43, "share_on_the_guest": 0.6}, "atoms_within_3.6_Å_of_the_guest_xyz": "O -1.10 -1.48 0.33; O 0.95 1.64 -0.15; La 2.10 0.65 -2.14; La -1.55 -0.61 2.73; O 1.89 0.33 2.59; O -1.80 1.83 2.13; La 2.95 -1.34 1.03; O -2.45 2.24 -0.89; La -0.82 3.31 0.56"}}}, "+2": {"mean_from_its_crystal_eV": {"r²SCAN": 2.1, "r²SCAN+rVV10": 1.94, "PBEsol": 2.34}, "mean_from_the_free_atom_eV": {"r²SCAN": -5.0, "r²SCAN+rVV10": -5.64, "PBEsol": -6.04, "HSE06": -4.75, "DD-PBE0": -4.79}, "r²SCAN_lowest_sites": {"cell 1": {"from_its_crystal_eV": 2.04, "charge_correction_in_that_eV": 0.15, "film's_bonds_changed": {"broken": {"La–O": 24}, "made": {"La–O": 25}}, "neighbours_Å": "O 1.95, O 1.99, O 2.03, O 2.08, La 3.64", "guest's_Bader_charge_e": 0.81, "cell's_moment_μB": 1.0, "guest's_Hirshfeld_moment_μB": 0.67, "highest_filled_level": {"over_the_film's_valence_edge_eV": 0.98, "share_on_the_guest": 0.57}, "lowest_empty_level": {"over_the_film's_valence_edge_eV": 1.82, "share_on_the_guest": 0.57}, "atoms_within_3.6_Å_of_the_guest_xyz": "O -1.17 -1.56 -0.09; O 1.59 -1.20 -0.13; O 0.94 1.71 0.54; O -1.81 1.01 0.14; La 2.19 0.15 2.11; La -1.97 0.25 2.35; La -0.91 2.75 -1.06; La 0.04 -2.70 -1.83; O 0.24 -0.23 3.32; La -3.08 -0.48 -1.48; O 1.17 2.37 -2.27"}, "cell 3": {"from_its_crystal_eV": 2.17, "charge_correction_in_that_eV": 0.15, "film's_bonds_changed": {"broken": {"La–O": 2}, "made": {"La–O": 1}}, "neighbours_Å": "O 2.02, O 2.04, O 2.05, O 2.07, La 2.95, La 3.42", "guest's_Bader_charge_e": 0.8, "cell's_moment_μB": 1.0, "guest's_Hirshfeld_moment_μB": 0.69, "highest_filled_level": {"over_the_film's_valence_edge_eV": 1.21, "share_on_the_guest": 0.57}, "lowest_empty_level": {"over_the_film's_valence_edge_eV": 2.11, "share_on_the_guest": 0.61}, "atoms_within_3.6_Å_of_the_guest_xyz": "O -0.33 -1.01 1.72; O 0.11 1.27 -1.60; O -1.80 -0.70 -0.70; O 1.66 0.89 0.85; La -2.24 1.88 0.33; La 0.60 1.05 3.11; La 1.27 3.17 -0.03; La 1.44 -2.84 -1.26; O -0.54 3.02 1.54"}}}, "+3": {"mean_from_its_crystal_eV": {"r²SCAN": 2.68, "r²SCAN+rVV10": 2.47, "PBEsol": 2.89}, "mean_from_the_free_atom_eV": {"r²SCAN": -4.42, "r²SCAN+rVV10": -5.1, "PBEsol": -5.49, "HSE06": -4.29, "DD-PBE0": -4.34}, "r²SCAN_lowest_sites": {"cell 1": {"from_its_crystal_eV": 2.87, "charge_correction_in_that_eV": 0.42, "film's_bonds_changed": {"broken": {"La–O": 25}, "made": {"La–O": 24}}, "neighbours_Å": "O 1.88, O 1.91, O 1.98, O 2.06, La 3.68", "guest's_Bader_charge_e": 1.15, "cell's_moment_μB": 2.0, "guest's_Hirshfeld_moment_μB": 1.21, "highest_filled_level": {"over_the_film's_valence_edge_eV": 0.25, "share_on_the_guest": 0.49}, "lowest_empty_level": {"over_the_film's_valence_edge_eV": 1.24, "share_on_the_guest": 0.55}, "atoms_within_3.6_Å_of_the_guest_xyz": "O -1.13 -1.50 -0.11; O 0.93 1.59 0.50; O 1.59 -1.18 -0.08; O -1.78 1.02 0.10; La -2.02 0.30 2.35; La 2.25 0.13 2.18; La -1.01 2.82 -1.12; O 0.21 -0.21 3.28; La 0.04 -2.73 -1.88; O 1.10 2.38 -2.26; La -3.13 -0.46 -1.53"}, "cell 3": {"from_its_crystal_eV": 2.5, "charge_correction_in_that_eV": 0.41, "film's_bonds_changed": {"broken": {"La–O": 5}, "made": {"La–O": 9}}, "neighbours_Å": "O 1.86, O 1.96, O 2.01, O 2.04, La 3.77", "guest's_Bader_charge_e": 1.13, "cell's_moment_μB": 2.0, "guest's_Hirshfeld_moment_μB": 1.22, "highest_filled_level": {"over_the_film's_valence_edge_eV": 0.64, "share_on_the_guest": 0.52}, "lowest_empty_level": {"over_the_film's_valence_edge_eV": 1.74, "share_on_the_guest": 0.56}, "atoms_within_3.6_Å_of_the_guest_xyz": "O -0.26 1.33 1.27; O 0.30 -1.43 -1.30; O 0.32 -1.34 1.46; O -0.11 1.26 -1.60; La 1.37 2.84 -0.28; La 2.26 -2.26 -0.10; La -1.23 -3.00 0.23; O -2.66 -1.55 -1.46; La -1.27 -0.64 -3.13"}}}}, "doubts": ["Some of these results are doubtful; see the notes after them."], "notes_on_the_results": {"doubts": ["At charge +1 in cell 1, the film ends 1.01 eV lower in r²SCAN once the guest is taken out again, and that gain isn't counted.", "At charge +2 in cell 1, the film ends 1.01 eV lower in r²SCAN once the guest is taken out again, and that gain isn't counted.", "At charge +3 in cell 1, the film ends 1.01 eV lower in r²SCAN once the guest is taken out again, and that gain isn't counted."]}, "run_times": ["the guest's starting places, by geometry alone, 2 runs: 6 s each on 4 vCPUs (AMD EPYC).", "relaxations with a learned potential, and not DFT, 20 runs (106 atoms): 5 to 18 s each on one shared H100.", "relaxations at each charge, in r²SCAN at the searches' cutoff, in our DFT code, 2 runs (106 atoms): 6,656 to 11,658 s each on 16 vCPUs (AMD EPYC 9755, Intel Xeon).", "relaxations at each charge, in r²SCAN at the searches' cutoff, in our DFT code, 6 runs (106 atoms): 1,866 to 4,095 s each on 4 vCPUs (AMD EPYC 9755, Intel Xeon).", "single points in r²SCAN, then r²SCAN+rVV10, then PBEsol, with the search for lower states, in our DFT code, 12 runs (105 to 106 atoms): 85 to 1,518 s each on 8 vCPUs (AMD EPYC, AMD EPYC 9755, Intel Xeon).", "single points in HSE06, then DD-PBE0, with the search for lower states, in our DFT code, 2 runs (105 atoms): 14 to 15 s each on one H200.", "relaxations of the film with the guest taken out, in r²SCAN at the searches' cutoff, in our DFT code, 5 runs (105 atoms): 467 to 2,071 s each on 4 vCPUs (AMD EPYC, AMD EPYC 9755, Intel Xeon).", "single points in r²SCAN, with the search for lower states, in our DFT code, 5 runs (105 atoms): 113 to 356 s each on 8 vCPUs (AMD EPYC, AMD EPYC 9755).", "single points in HSE06, then DD-PBE0, with the search for lower states, in our DFT code, 10 runs (106 atoms): 35 to 62 s each on one H100.", "the free atom in r²SCAN, in our DFT code (1 atoms): 272 s on 8 vCPUs (AMD EPYC).", "the free atom in r²SCAN+rVV10, in our DFT code (1 atoms): 353 s on 8 vCPUs (AMD EPYC).", "the free atom in PBEsol, in our DFT code (1 atoms): 389 s on 8 vCPUs (AMD EPYC).", "the free atom in HSE06, in our DFT code (1 atoms): 138 s on 8 vCPUs (AMD EPYC).", "the free atom in DD-PBE0, in our DFT code (1 atoms): 143 s on 8 vCPUs (AMD EPYC).", "the guest's own crystal, relaxed in r²SCAN, in our DFT code (1 atoms): 13 s on 8 vCPUs (AMD EPYC).", "the guest's own crystal, relaxed in r²SCAN+rVV10, in our DFT code (1 atoms): 15 s on 8 vCPUs (AMD EPYC).", "the guest's own crystal, relaxed in PBEsol, in our DFT code (1 atoms): 10 s on 8 vCPUs (AMD EPYC)."]}